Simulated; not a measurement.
{"formula": "Zr3Rh5", "space_group": "Cmmm", "property": "Bader charges", "method": {"name": "r²SCAN, with Bader's analysis of the density", "program": "our DFT code", "known_error": "In our tests on over 100 crystals, our DFT code's and VASP's mean charges of an element differed by 0.01 e in the median, and by about 0.3 e at most, in perchlorates, where our DFT code's match a calculation with all the electrons."}, "notes": ["Sites are numbered by element in the order of the structure's list, and are given only where an element's atoms differ by 0.05 e or more.", "A Bader charge is not an oxidation state: in a salt it's usually smaller, and in an alloy it also counts how the atoms share the space.", "Our own script averages the atoms' charges, and gives any maximum of the density on a bond between two like atoms of a non-metal or metalloid to those atoms.", "Electrons between the atoms, as in an electride, count as an atom's unless the density has a maximum there."], "values": {"mean_charges_e": {"Zr": 1.68, "Rh": -1.01}, "charges_of_unlike_sites_e": {"Rh1": -0.7, "Rh2": -1.06, "Rh3": -1.12}, "mean_basin_volumes_Å3": {"Zr": 12.5, "Rh": 18.8}}, "structure": {"cell": {"a": 7.203, "b": 8.531, "c": 4.278}, "sites": [["Zr", "2a", 0, 0, 0], ["Zr", "4j", 0, 0.2948, 0.5], ["Rh", "2b", 0.5, 0, 0], ["Rh", "4e", 0.25, 0.25, 0], ["Rh", "4h", 0.2144, 0, 0.5]], "relaxed_in": "r²SCAN", "starting_structure": "a calculated one from the Alexandria database"}, "ground_state": {"method": "r²SCAN", "program": "our DFT code", "energy_above_hull_meV_per_atom": 6, "magnetic_order": "none"}, "notes_on_the_results": {"notes": ["The remaining notes are on the crystal's structure and ground state.", "The crystal lies 6 meV per atom above another structure of this formula, one from the Materials Project in space group Cmcm."]}, "run_times": {"this_property": ["Our DFT code, r²SCAN single point with Bader charges (8 atoms, 686 k-points): 39 s on 4 vCPUs (Intel Xeon)."]}}